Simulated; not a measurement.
{"step": "NH3* + F* → NH2* + HF*", "face": "hexagonal MoSi₂(10-11)", "about": "Part of a network of reactions for the thermal atomic layer deposition of MoSi2 on itself. The slab was cut from the crystal at rev-vdW-DF2's lattice (a = 4.612, c = 6.600 Å), and is 6.8 Å thick, with its lowest 45% of atoms held and Si outermost. In rev-vdW-DF2 it had the lowest surface energy, by only 0.7%, of 24 endings of 6 low-index faces that aren't polar, each in its smallest cell, at chemical potentials midway between those of the film's equilibria with its two neighbouring solids. In rev-vdW-DF2's tests of this slab with Cl, CO and an adatom, a finer k-mesh than the energies' moved an energy of adsorption by up to 0.02 eV (1.5%), a wider cell (where the site was the same) by 0.02 eV (1.3%), and more held layers by 0.03 eV (2.0%), where the percentages are of those energies' mean size. The solid MoSi2 of a cycle's reactions is the usual form, against which this one's static energy is +0.028 eV an atom in rev-vdW-DF2. The film is taken to be this form of the crystal, though it may grow in another, or be amorphous.", "method": "Plane-wave PAW DFT in our DFT code. rev-vdW-DF2 made the structures and vibrations, from starts that learned potentials proposed, and r²SCAN+rVV10, optB88-vdW and RPBE are single points on those structures. optB88-vdW is close kin to rev-vdW-DF2, so their agreement shows little, and RPBE has no dispersion, so it binds large fragments too weakly. A star marks what is adsorbed. Each fragment is alone in its cell on a clean face, where a film that grows is crowded and rough. Energies are electronic, with no zero-point energy unless they say so. The slab is Mo18Si42, with its lowest 27 atoms held, in a cell of 1.07 nm² by 22.5 Å, with a dipole correction. Its k-mesh is 2×2 shifted for structures and 3×3 for energies, which are extrapolated from a Gaussian smearing of 0.2 eV. Each energy had a search for lower electronic states. rev-vdW-DF2's also tested for a magnet, and the other methods have spin only where it found one. Wavenumbers are with the slab held still, so by the reduced mass the stretch of a bond to one of its atoms is too low, by up to about half where that atom is much the lighter. Reactants and products are each at their lowest found, and apart, from runs that aren't among those timed here. Atoms count as bonded within 1.22 times the sum of their covalent radii plus 0.1 Å, and hollows of different stacking aren't told apart.", "search": "The learned potential PET-MAD began 18 scans and 40 guesses with the bonds half made, and refined the lowest, which it also tried at 24 other places. Another learned potential climbed from 32 copies of the lowest tops. DFT tried 2 of the lowest paths, and a lower one may exist. Moves between sites and conformers are taken to be faster than the step. One calculator jumped between all these structures, which is the likely cause of any warning on its trajectory's energy.", "known_errors": ["Against 15 barriers of small molecules on Ru, Rh, Ir and NiAl, derived from measurements (three are those of functionals that match molecular beams, one of them RPBE), the mean absolute error was 0.41 eV (46% of the mean size) in rev-vdW-DF2, 0.50 (55%) in r²SCAN+rVV10, 0.35 (39%) in optB88-vdW and 0.16 (18%) in RPBE. On average rev-vdW-DF2 put the 7 from the gas 0.56 eV (77%) too low, the 5 splittings on the surface 0.29 eV (31%) too low and the 3 recombinations 0.28 eV (22%) too high. In rev-vdW-DF2, 29 differences between them of over 0.2 eV (0.87 on average) were 58% off, and 86% had the right sign. So rev-vdW-DF2 missed our pass mark (0.2 eV and 25%, with differences under 50% off and 85% right in sign). RPBE met it. Trends between faces are barely tested. No measured case had a halogen, a precursor or a large ligand, or was on Mo or a silicide.", "A random 162 steps were searched again on PET-MAD alone, about three times as hard and from another seed. In rev-vdW-DF2 its top was over 0.1 eV lower (about 14% of a typical barrier) in 24, and that much higher in 11. Only 10 of the lower ones were converged saddles that lead to the products, and those were at most 0.5 eV lower.", "As a test of the program alone, VASP made r²SCAN+rVV10 single points on the same structures for 1099 steps of smaller fragments without spin. Its barriers differed from our DFT code's by a mean 0.004 eV (0.6% of their mean size), and by at most 0.03."], "outcome": "The top is a saddle that was converged on DFT's forces, with a negative curvature along its mode. DFT relaxations from its two sides gave the structures before and after it. Those could stop at 0.05 eV/Å, so either may be a shelf and no true minimum.", "top_above_the_reactants_eV": {"rev-vdW-DF2": 1.22, "r²SCAN+rVV10": 1.36, "optB88-vdW": 1.25, "RPBE": 1.2, "range": "0.16 eV, 13% of their mean size (0.14 eV without RPBE)"}, "reaction_energy_eV": {"rev-vdW-DF2": 0.7, "r²SCAN+rVV10": 0.79, "optB88-vdW": 0.71, "RPBE": 0.68, "range": "0.11 eV, 15% of their mean size (0.09 eV without RPBE)", "signs": "agree"}, "rates": {"about": "By transition-state theory, at kT/h over the highest in free energy of the top and the two sides, with no tunnelling, diffusion or count of equivalent paths. Where two fragments meet, a constant is per site, and is to be multiplied by both coverages. The adsorbate's atoms vibrate harmonically on a rigid slab, with imaginary modes and those under 50 cm⁻¹ raised to that, which understates the entropy of what is loosely bound.", "°C": [200, 300, 400], "forward": {"rev-vdW-DF2_zero_point_change_to_the_top_eV": -0.11, "rev-vdW-DF2_prefactor_over_the_top_at_300_°C_per_s": "2.8e+12", "log10_rate_constant_per_s": {"rev-vdW-DF2": [0.7, 2.7, 4.2], "r²SCAN+rVV10": [-0.9, 1.5, 3.1], "optB88-vdW": [0.4, 2.5, 4.0], "RPBE": [0.8, 2.8, 4.3], "range": [1.7, 1.3, 1.2], "range_without_RPBE": [1.6, 1.2, 1.1]}}, "backward": {"rev-vdW-DF2_zero_point_change_to_the_top_eV": -0.03, "rev-vdW-DF2_prefactor_over_the_top_at_300_°C_per_s": "3.3e+11", "log10_rate_constant_per_s": {"rev-vdW-DF2": [6.3, 7.2, 7.8], "r²SCAN+rVV10": [5.7, 6.7, 7.4], "optB88-vdW": [6.1, 7.0, 7.6], "RPBE": [6.3, 7.1, 7.7], "range": [0.6, 0.5, 0.4], "range_without_RPBE": [0.6, 0.5, 0.4]}}}, "in_rev-vdW-DF2": {"apart": {"NH3*": "N to 1 Si", "F*": "F to 1 Si", "HF*": "no bond to the slab", "NH2*": "N to 1 Mo and 1 Si"}, "along_the_path": {"before": {"eV_against_the_top_on_the_structures_mesh": -0.97, "parting_N1–H3_Å": 1.03, "forming_H3–F5_Å": 2.23, "bonded": "N to 1 Si; F to 1 Si"}, "top": {"eV_against_the_top_on_the_structures_mesh": 0.0, "parting_N1–H3_Å": 1.49, "forming_H3–F5_Å": 1.06, "bonded": "N to 1 Si"}, "after": {"eV_against_the_top_on_the_structures_mesh": -0.05, "parting_N1–H3_Å": 1.69, "forming_H3–F5_Å": 0.98, "bonded": "N to 1 Si"}}, "at_the_top": {"bonds_to_the_slab_Å": {"N1–Si(s)": [1.83]}, "own_bonds_Å": {"N1–H2": 1.03, "N1–H4": 1.03, "H3–F5": 1.06}, "bader_charge_e": -0.78, "bader_charges_e": {"N1": -1.42, "H2": 0.38, "H3": 0.64, "H4": 0.38, "F5": -0.76}, "work_function_eV": {"clean": 5.07, "with_it": 4.58}, "largest_move_of_a_slab_atom_Å": 0.41, "wavenumbers_cm-1": "133i 93 139 152 312 386 493 777 824 1197 1243 1508 1695 3330 3416", "structure_Å": "N1 0.00 0.00 1.58; H2 0.30 0.64 2.33; H3 -1.49 -0.10 1.59; H4 0.35 -0.94 1.82; F5 -2.54 -0.18 1.58; Si(s) 0.47 0.59 -0.08"}}, "run_times": ["a search for a fragment's poses with the learned potential PET-MAD (64 atoms): 87 s on 16 vCPUs (Intel Xeon).", "a search for a step's saddles with the learned potential PET-MAD (65 atoms): 843 s on 16 vCPUs (AMD EPYC).", "rev-vdW-DF2 search for a saddle and its ends in our DFT code, with the learned potential PET-MAD choosing the steps, 2 runs (65 atoms): 99 to 632 s each on 16 vCPUs (AMD EPYC).", "rev-vdW-DF2 relaxation of a slab in our DFT code (60 atoms): 35 s on 16 vCPUs (Intel Xeon).", "rev-vdW-DF2 single point on a slab in our DFT code, with a search for lower electronic states, 3 runs (60 to 65 atoms): 17 to 307 s each on 16 vCPUs (AMD EPYC, Intel Xeon).", "r²SCAN+rVV10 single point on a slab in our DFT code, with a search for lower electronic states, 2 runs (60 to 65 atoms): 61 to 108 s each on 16 vCPUs (AMD EPYC, Intel Xeon).", "optB88-vdW single point on a slab in our DFT code, with a search for lower electronic states, 2 runs (60 to 65 atoms): 59 to 101 s each on 16 vCPUs (Intel Xeon).", "RPBE single point on a slab in our DFT code, with a search for lower electronic states, 2 runs (60 to 65 atoms): 22 to 34 s each on 16 vCPUs (AMD EPYC, Intel Xeon).", "searches for saddles and their ends with a learned potential, and not DFT (65 atoms): 31 s on one shared H100.", "rev-vdW-DF2 force constants of an adsorbate by finite differences in our DFT code (65 atoms): 245 s on 16 vCPUs (AMD EPYC)."]}